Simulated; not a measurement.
{"material": "amorphous Al₂Mg₂O₅ on 4H-SiC", "family": "amorphous insulators on GaN and silicon carbide", "design": {"channel": "4H-SiC", "host": "Al", "guest": "Mg", "share": 0.5, "nitrogen": 0}, "what": "one periodic stack of amorphous Al₂Mg₂O₅ and 4H-SiC(0001), with two interfaces", "formula": "Al26Mg26C120H24O77Si120", "method": "Quenched from the melt with the learned potential PET-MAD, and partly relaxed in r²SCAN with the channel's inner planes held. The barriers use this stack's line-up, HSE06 edges for the channel, and dielectric-dependent PBE0 edges for the vibrating glass. The channel is two mirrored halves, whose backs are capped with hydrogen and face each other across a gap.", "check_against_measurements": {"summary": "Barriers for holes were compared with 18 photoemission values from three groups, mostly of simple oxides on GaN. A change of insulator within one group's values was 0.63 eV off, against 1.03 eV for predicting no change, but among the metal oxides alone it was hardly better than predicting no change. Barriers for electrons failed the same check (1.6 eV off, no better than no change), and oxynitrides, the interface's own dipole and the other properties are unchecked.", "properties": {"barrier for holes": {"bar": "missed, with an error in a change of 0.63 eV, where 0.5 was allowed and predicting no change gives 1.03", "least_change_taken_as_resolved": "0.65 eV"}}, "failed": {"barrier for electrons": "an error in a change of 1.63 eV, against a bar of 0.50 and 1.60 for predicting no change"}}, "known_limit": "Against 12 measured cases on GaN and SiC, ten of this method's conduction edges were within about 0.8 eV, as often high as low. MgO's was about 3 eV too low, and that of an oxide of Al and Ti 1.5 eV too high. So a change in the barrier for electrons between insulators was no better than predicting none.", "caveats": ["By our own rule, a cell is partly crystallised if its cations' strongest Bragg peak is over half a perfect crystal's. Glassy ones have 0.15 to 0.4 of it, and some lie between.", "The hybrid's gaps of these glasses can miss those of real films by about 2 eV either way. Silica's is 9.9 eV against a measured 8.9 (Afanas'ev and Stesmans, 2000), and MgO's barriers on GaN are 2.3 eV for holes and 0.1 for electrons, against a measured 1.2 and 2.8 (Supardan and colleagues, 2019)."], "against_photoemission": "This very pair wasn't compared. In the check's Al₂O₃ on 4H-SiC, the insulator's conduction edge over the channel's valence edge is 0.82 eV below one group's measured value, and the barrier for holes is 0.71 eV above one group's measured value. In the check's Al₂Hf₂O₇ on 4H-SiC, the insulator's conduction edge over the channel's valence edge is 0.24 eV below one group's measured value, and the barrier for holes is 1.01 eV above one group's measured value. This design may miss by another amount.", "quench_ps": 13.8, "partly_crystallised": false, "strongest_bragg_peak_of_the_cations": 0.242, "barriers_ev": {"electrons": 0.837, "holes": 2.617}, "r2scan_gap_at_one_k_point_ev": 3.136, "largest_force_left_ev_angstrom": 0.071, "structure_from_learned_potential": {"lattice_angstrom": [[9.228, 5.328, 0.0], [-9.228, 5.328, 0.0], [0.0, 0.0, 44.949]], "sites_fractional": [["Si", 0.0008, 0.5047, 0.6095], ["Si", 0.1647, 0.833, 0.6109], ["Si", 0.0017, 0.0028, 0.6102], ["Si", 0.1719, 0.338, 0.6096], ["Si", 0.3364, 0.6716, 0.6102], ["Si", 0.3358, 0.1695, 0.6093], ["Si", 0.4989, 0.5013, 0.6101], ["Si", 0.6669, 0.838, 0.6093], ["Si", 0.5031, 0.0049, 0.6093], ["Si", 0.6696, 0.3364, 0.6098], ["Si", 0.8347, 0.6692, 0.6098], ["Si", 0.8338, 0.1701, 0.6089], ["C", 0.1683, 0.6696, 0.5962], ["C", 0.3327, 0.0004, 0.5967], ["C", 0.1684, 0.1694, 0.596], ["C", 0.3354, 0.5044, 0.5957], ["C", 0.5008, 0.837, 0.5955], ["C", 0.5024, 0.3362, 0.596], ["C", 0.6664, 0.6689, 0.5966], ["C", 0.8354, 0.0032, 0.5958], ["C", 0.6681, 0.1705, 0.5951], ["C", 0.8343, 0.5025, 0.5955], ["C", 0.0012, 0.8359, 0.5961], ["C", 0.003, 0.3372, 0.5965], ["Si", 0.1669, 0.6673, 0.5539], ["Si", 0.3328, 0.9997, 0.5539], ["Si", 0.1668, 0.167, 0.5537], ["Si", 0.3337, 0.5008, 0.5536], ["Si", 0.5, 0.8338, 0.5536], ["Si", 0.5005, 0.3339, 0.5537], ["Si", 0.6664, 0.6668, 0.554], ["Si", 0.8336, 0.0004, 0.5536], ["Si", 0.6667, 0.1673, 0.5533], ["Si", 0.8333, 0.5003, 0.5536], ["Si", 0.0003, 0.8338, 0.5539], ["Si", 0.0006, 0.3341, 0.5538], ["C", 0.1667, 0.5, 0.5398], ["C", 0.3333, 0.8333, 0.5398], ["C", 0.1667, 1.0, 0.5398], ["C", 0.3333, 0.3333, 0.5398], ["C", 0.5, 0.6667, 0.5398], ["C", 0.5, 0.1667, 0.5398], ["C", 0.6667, 0.5, 0.5398], ["C", 0.8333, 0.8333, 0.5398], ["C", 0.6667, 1.0, 0.5398], ["C", 0.8333, 0.3333, 0.5398], ["C", 0.0, 0.6667, 0.5398], ["C", 0.0, 0.1667, 0.5398], ["Si", 0.1667, 0.5, 0.4976], ["Si", 0.3333, 0.8333, 0.4976], ["Si", 0.1667, 1.0, 0.4976], ["Si", 0.3333, 0.3333, 0.4976], ["Si", 0.5, 0.6667, 0.4976], ["Si", 0.5, 0.1667, 0.4976], ["Si", 0.6667, 0.5, 0.4976], ["Si", 0.8333, 0.8333, 0.4976], ["Si", 0.6667, 1.0, 0.4976], ["Si", 0.8333, 0.3333, 0.4976], ["Si", 0.0, 0.6667, 0.4976], ["Si", 0.0, 0.1667, 0.4976], ["C", 0.1667, 0.6667, 0.4836], ["C", 0.3333, 0.0, 0.4836], ["C", 0.1667, 0.1667, 0.4836], ["C", 0.3333, 0.5, 0.4836], ["C", 0.5, 0.8333, 0.4836], ["C", 0.5, 0.3333, 0.4836], ["C", 0.6667, 0.6667, 0.4836], ["C", 0.8333, 0.0, 0.4836], ["C", 0.6667, 0.1667, 0.4836], ["C", 0.8333, 0.5, 0.4836], ["C", 0.0, 0.8333, 0.4836], ["C", 0.0, 0.3333, 0.4836], ["Si", 0.1667, 0.6667, 0.4416], ["Si", 0.3333, 0.0, 0.4416], ["Si", 0.1667, 0.1667, 0.4416], ["Si", 0.3333, 0.5, 0.4416], ["Si", 0.5, 0.8333, 0.4416], ["Si", 0.5, 0.3333, 0.4416], ["Si", 0.6667, 0.6667, 0.4416], ["Si", 0.8333, 0.0, 0.4416], ["Si", 0.6667, 0.1667, 0.4416], ["Si", 0.8333, 0.5, 0.4416], ["Si", 0.0, 0.8333, 0.4416], ["Si", 0.0, 0.3333, 0.4416], ["C", 1.0, 0.5, 0.4277], ["C", 0.1667, 0.8333, 0.4277], ["C", 0.0, 0.0, 0.4277], ["C", 0.1667, 0.3333, 0.4277], ["C", 0.3333, 0.6667, 0.4277], ["C", 0.3333, 0.1667, 0.4277], ["C", 0.5, 0.5, 0.4277], ["C", 0.6667, 0.8333, 0.4277], ["C", 0.5, 1.0, 0.4277], ["C", 0.6667, 0.3333, 0.4277], ["C", 0.8333, 0.6667, 0.4277], ["C", 0.8333, 0.1667, 0.4277], ["Si", 1.0, 0.5, 0.3856], ["Si", 0.1667, 0.8333, 0.3856], ["Si", 0.0, 0.0, 0.3856], ["Si", 0.1667, 0.3333, 0.3856], ["Si", 0.3333, 0.6667, 0.3856], ["Si", 0.3333, 0.1667, 0.3856], ["Si", 0.5, 0.5, 0.3856], ["Si", 0.6667, 0.8333, 0.3856], ["Si", 0.5, 1.0, 0.3856], ["Si", 0.6667, 0.3333, 0.3856], ["Si", 0.8333, 0.6667, 0.3856], ["Si", 0.8333, 0.1667, 0.3856], ["C", 0.1667, 0.6667, 0.3716], ["C", 0.3333, 0.0, 0.3716], ["C", 0.1667, 0.1667, 0.3716], ["C", 0.3333, 0.5, 0.3716], ["C", 0.5, 0.8333, 0.3716], ["C", 0.5, 0.3333, 0.3716], ["C", 0.6667, 0.6667, 0.3716], ["C", 0.8333, 0.0, 0.3716], ["C", 0.6667, 0.1667, 0.3716], ["C", 0.8333, 0.5, 0.3716], ["C", 0.0, 0.8333, 0.3716], ["C", 0.0, 0.3333, 0.3716], ["H", 0.1667, 0.6667, 0.3478], ["H", 0.3333, 0.0, 0.3478], ["H", 0.1667, 0.1667, 0.3478], ["H", 0.3333, 0.5, 0.3478], ["H", 0.5, 0.8333, 0.3478], ["H", 0.5, 0.3333, 0.3478], ["H", 0.6667, 0.6667, 0.3478], ["H", 0.8333, 0.0, 0.3478], ["H", 0.6667, 0.1667, 0.3478], ["H", 0.8333, 0.5, 0.3478], ["H", 0.0, 0.8333, 0.3478], ["H", 0.0, 0.3333, 0.3478], ["Si", 0.0019, 0.5025, 0.0], ["Si", 0.1743, 0.837, 0.9982], ["Si", 0.0017, 0.0032, 0.9988], ["Si", 0.1712, 0.3356, 0.998], ["Si", 0.3349, 0.6713, 0.9997], ["Si", 0.338, 0.172, 1.0], ["Si", 0.5014, 0.5075, 0.0005], ["Si", 0.6688, 0.8347, 0.0007], ["Si", 0.5026, 0.007, 0.0003], ["Si", 0.6645, 0.3372, 0.0023], ["Si", 0.8345, 0.6692, 0.002], ["Si", 0.8323, 0.1673, 0.9995], ["C", 0.1677, 0.6679, 0.0135], ["C", 0.3358, 0.0044, 0.014], ["C", 0.1686, 0.1689, 0.0129], ["C", 0.3329, 0.5034, 0.0135], ["C", 0.502, 0.8378, 0.0135], ["C", 0.5, 0.3394, 0.0148], ["C", 0.6684, 0.6695, 0.015], ["C", 0.8347, 0.0019, 0.0139], ["C", 0.6685, 0.171, 0.0142], ["C", 0.8356, 0.5021, 0.0145], ["C", 0.0044, 0.8369, 0.0126], ["C", 0.0025, 0.3349, 0.0123], ["Si", 0.1668, 0.6667, 0.0558], ["Si", 0.3334, 0.0006, 0.0559], ["Si", 0.1669, 0.167, 0.0555], ["Si", 0.3327, 0.5002, 0.0558], ["Si", 0.5002, 0.8341, 0.0559], ["Si", 0.4995, 0.3343, 0.0565], ["Si", 0.6668, 0.6671, 0.0566], ["Si", 0.8336, 0.0003, 0.0559], ["Si", 0.6669, 0.167, 0.0563], ["Si", 0.834, 0.5003, 0.0565], ["Si", 0.0014, 0.8346, 0.0555], ["Si", 0.0008, 0.3336, 0.0554], ["C", 0.1667, 0.5, 0.0699], ["C", 0.3333, 0.8333, 0.0699], ["C", 0.1667, 1.0, 0.0699], ["C", 0.3333, 0.3333, 0.0699], ["C", 0.5, 0.6667, 0.0699], ["C", 0.5, 0.1667, 0.0699], ["C", 0.6667, 0.5, 0.0699], ["C", 0.8333, 0.8333, 0.0699], ["C", 0.6667, 1.0, 0.0699], ["C", 0.8333, 0.3333, 0.0699], ["C", 0.0, 0.6667, 0.0699], ["C", 0.0, 0.1667, 0.0699], ["Si", 0.1667, 0.5, 0.112], ["Si", 0.3333, 0.8333, 0.112], ["Si", 0.1667, 1.0, 0.112], ["Si", 0.3333, 0.3333, 0.112], ["Si", 0.5, 0.6667, 0.112], ["Si", 0.5, 0.1667, 0.112], ["Si", 0.6667, 0.5, 0.112], ["Si", 0.8333, 0.8333, 0.112], ["Si", 0.6667, 1.0, 0.112], ["Si", 0.8333, 0.3333, 0.112], ["Si", 0.0, 0.6667, 0.112], ["Si", 0.0, 0.1667, 0.112], ["C", 0.1667, 0.6667, 0.1261], ["C", 0.3333, 0.0, 0.1261], ["C", 0.1667, 0.1667, 0.1261], ["C", 0.3333, 0.5, 0.1261], ["C", 0.5, 0.8333, 0.1261], ["C", 0.5, 0.3333, 0.1261], ["C", 0.6667, 0.6667, 0.1261], ["C", 0.8333, 0.0, 0.1261], ["C", 0.6667, 0.1667, 0.1261], ["C", 0.8333, 0.5, 0.1261], ["C", 0.0, 0.8333, 0.1261], ["C", 0.0, 0.3333, 0.1261], ["Si", 0.1667, 0.6667, 0.1681], ["Si", 0.3333, 0.0, 0.1681], ["Si", 0.1667, 0.1667, 0.1681], ["Si", 0.3333, 0.5, 0.1681], ["Si", 0.5, 0.8333, 0.1681], ["Si", 0.5, 0.3333, 0.1681], ["Si", 0.6667, 0.6667, 0.1681], ["Si", 0.8333, 0.0, 0.1681], ["Si", 0.6667, 0.1667, 0.1681], ["Si", 0.8333, 0.5, 0.1681], ["Si", 0.0, 0.8333, 0.1681], ["Si", 0.0, 0.3333, 0.1681], ["C", 1.0, 0.5, 0.1819], ["C", 0.1667, 0.8333, 0.1819], ["C", 0.0, 0.0, 0.1819], ["C", 0.1667, 0.3333, 0.1819], ["C", 0.3333, 0.6667, 0.1819], ["C", 0.3333, 0.1667, 0.1819], ["C", 0.5, 0.5, 0.1819], ["C", 0.6667, 0.8333, 0.1819], ["C", 0.5, 1.0, 0.1819], ["C", 0.6667, 0.3333, 0.1819], ["C", 0.8333, 0.6667, 0.1819], ["C", 0.8333, 0.1667, 0.1819], ["Si", 1.0, 0.5, 0.2241], ["Si", 0.1667, 0.8333, 0.2241], ["Si", 0.0, 0.0, 0.2241], ["Si", 0.1667, 0.3333, 0.2241], ["Si", 0.3333, 0.6667, 0.2241], ["Si", 0.3333, 0.1667, 0.2241], ["Si", 0.5, 0.5, 0.2241], ["Si", 0.6667, 0.8333, 0.2241], ["Si", 0.5, 1.0, 0.2241], ["Si", 0.6667, 0.3333, 0.2241], ["Si", 0.8333, 0.6667, 0.2241], ["Si", 0.8333, 0.1667, 0.2241], ["C", 0.1667, 0.6667, 0.2381], ["C", 0.3333, 0.0, 0.2381], ["C", 0.1667, 0.1667, 0.2381], ["C", 0.3333, 0.5, 0.2381], ["C", 0.5, 0.8333, 0.2381], ["C", 0.5, 0.3333, 0.2381], ["C", 0.6667, 0.6667, 0.2381], ["C", 0.8333, 0.0, 0.2381], ["C", 0.6667, 0.1667, 0.2381], ["C", 0.8333, 0.5, 0.2381], ["C", 0.0, 0.8333, 0.2381], ["C", 0.0, 0.3333, 0.2381], ["H", 0.1667, 0.6667, 0.2619], ["H", 0.3333, 0.0, 0.2619], ["H", 0.1667, 0.1667, 0.2619], ["H", 0.3333, 0.5, 0.2619], ["H", 0.5, 0.8333, 0.2619], ["H", 0.5, 0.3333, 0.2619], ["H", 0.6667, 0.6667, 0.2619], ["H", 0.8333, 0.0, 0.2619], ["H", 0.6667, 0.1667, 0.2619], ["H", 0.8333, 0.5, 0.2619], ["H", 0.0, 0.8333, 0.2619], ["H", 0.0, 0.3333, 0.2619], ["Mg", 0.3921, 0.2459, 0.7841], ["O", 0.3508, 0.369, 0.7549], ["Al", 0.4882, 0.4887, 0.8774], ["O", 0.8445, 0.7899, 0.8459], ["Mg", 0.5911, 0.7873, 0.887], ["Mg", 0.5127, 0.7047, 0.6769], ["O", 0.8327, 0.1809, 0.755], ["Mg", 0.8857, 0.9754, 0.8743], ["O", 0.8469, 0.5062, 0.6916], ["O", 0.5064, 0.0226, 0.9635], ["O", 0.8283, 0.1598, 0.9633], ["Mg", 0.5093, 0.5187, 0.7248], ["O", 0.2917, 0.6607, 0.8566], ["O", 0.9899, 0.0029, 0.9621], ["O", 0.8046, 0.3129, 0.868], ["Al", 0.9435, 0.7252, 0.8253], ["Mg", 0.999, 0.1697, 0.6747], ["O", 0.3393, 0.6754, 0.6468], ["O", 0.6663, 0.8488, 0.6459], ["O", 0.2893, 0.4754, 0.8092], ["O", 0.1997, 0.8343, 0.963], ["O", 0.0812, 0.4338, 0.9056], ["Mg", 0.3626, 0.966, 0.7371], ["O", 0.2801, 0.0762, 0.7566], ["Al", 0.942, 0.2894, 0.8833], ["O", 0.8895, 0.5551, 0.9147], ["O", 0.8162, 0.0105, 0.6918], ["O", 0.4196, 0.2629, 0.9065], ["Mg", 0.0863, 0.9538, 0.7694], ["O", 0.1444, 0.4708, 0.7494], ["Al", 0.4872, 0.1688, 0.9398], ["Mg", 0.3124, 0.209, 0.7234], ["Mg", 0.3605, 0.3556, 0.9393], ["O", 0.6768, 0.3388, 0.6469], ["O", 0.3403, 0.1766, 0.646], ["O", 0.5999, 0.3398, 0.7849], ["Al", 0.4986, 0.6855, 0.9433], ["O", 0.4957, 0.5251, 0.9641], ["O", 0.188, 0.3448, 0.6466], ["Al", 0.2199, 0.3965, 0.7738], ["O", 0.8371, 0.669, 0.6461], ["O", 0.3261, 0.7676, 0.7501], ["O", 0.3343, 0.0169, 0.6968], ["O", 0.9924, 0.3443, 0.6894], ["Al", 0.71, 0.528, 0.7831], ["Mg", 0.1923, 0.7702, 0.8703], ["O", 0.0745, 0.2412, 0.7928], ["O", 0.4612, 0.5739, 0.9098], ["O", 0.527, 0.8863, 0.6932], ["O", 0.4737, 0.3491, 0.6952], ["O", 0.9831, 0.5047, 0.9623], ["O", 0.9805, 0.7995, 0.6947], ["O", 0.652, 0.2266, 0.9186], ["O", 0.8916, 0.1316, 0.9036], ["O", 0.5244, 0.1548, 0.8626], ["Al", 0.4915, 0.8437, 0.7697], ["O", 0.6208, 0.823, 0.749], ["O", 0.6651, 0.8168, 0.964], ["O", 0.8094, 0.9565, 0.7977], ["O", 0.3753, 0.0079, 0.9173], ["Mg", 0.6875, 0.0144, 0.7256], ["O", 0.5006, 0.7902, 0.8064], ["O", 0.222, 0.9695, 0.8647], ["Al", 0.7541, 0.8184, 0.7698], ["Mg", 0.3419, 0.8508, 0.6737], ["Mg", 0.6697, 0.1081, 0.8461], ["Mg", 0.1727, 0.5057, 0.67], ["Mg", 0.8304, 0.847, 0.6703], ["O", 0.8696, 0.5659, 0.8029], ["O", 0.3626, 0.1923, 0.9637], ["Al", 0.812, 0.4968, 0.9496], ["Mg", 0.8375, 0.8253, 0.9437], ["Mg", 0.5072, 0.1733, 0.6753], ["O", 0.9986, 0.5099, 0.6464], ["O", 0.0798, 0.8902, 0.8096], ["O", 0.689, 0.181, 0.6919], ["O", 0.7937, 0.2196, 0.8118], ["O", 0.3015, 0.3972, 0.866], ["O", 0.2819, 0.2035, 0.8202], ["O", 0.7878, 0.8041, 0.9028], ["O", 0.0553, 0.1099, 0.8507], ["O", 0.66, 0.349, 0.9656], ["O", 0.6451, 0.4707, 0.8764], ["Al", 0.3965, 0.6382, 0.8284], ["O", 0.0595, 0.3673, 0.8508], ["Al", 0.3433, 0.8485, 0.9373], ["Mg", 0.1568, 0.9932, 0.6753], ["O", 0.2093, 0.7193, 0.9117], ["Al", 0.2524, 0.6222, 0.7252], ["Al", 0.8301, 0.7056, 0.7202], ["O", 0.1834, 0.1884, 0.6914], ["Al", 0.3323, 0.3205, 0.6674], ["O", 0.9942, 0.6486, 0.8548], ["Al", 0.8331, 0.3423, 0.6731], ["Al", 0.3702, 0.0973, 0.8854], ["Al", 0.0049, 0.6619, 0.6744], ["Al", 0.6978, 0.8061, 0.8277], ["O", 0.4871, 0.4893, 0.647], ["Mg", 0.9638, 0.338, 0.7306], ["O", 0.8265, 0.1725, 0.6454], ["O", 0.1571, 0.8241, 0.6482], ["Mg", 0.6758, 0.0579, 0.9326], ["O", 0.5177, 0.8471, 0.9213], ["O", 0.5423, 0.6474, 0.851], ["Mg", 0.6755, 0.2124, 0.7763], ["O", 0.3478, 0.6851, 0.9627], ["Mg", 0.9965, 0.1758, 0.9425], ["Mg", 0.6687, 0.5041, 0.6715], ["Mg", 0.9096, 0.4365, 0.8319], ["Al", 0.6487, 0.3085, 0.8845], ["Al", 0.2095, 0.4929, 0.875], ["O", 0.7071, 0.5702, 0.7452], ["O", 0.8263, 0.657, 0.965], ["Al", 0.1748, 0.2894, 0.8324], ["O", 0.9046, 0.8459, 0.749], ["O", 0.5409, 0.0245, 0.7607], ["Al", 0.8834, 0.1453, 0.7907], ["O", 0.0027, 0.0035, 0.6468], ["O", 0.6966, 0.9389, 0.8552], ["O", 0.6888, 0.6777, 0.7969], ["O", 0.6799, 0.6738, 0.6955], ["O", 0.5129, 0.0137, 0.6458], ["Al", 0.6734, 0.0192, 0.6695], ["Mg", 0.8314, 0.6571, 0.8823], ["Al", 0.1575, 0.0347, 0.8359], ["O", 0.1774, 0.3274, 0.9611], ["O", 0.355, 0.5618, 0.7039], ["O", 0.1646, 0.6644, 0.6953], ["Al", 0.0587, 0.569, 0.9249]]}, "structure_after_r2scan": {"lattice_angstrom": [[9.228, 5.328, 0.0], [-9.228, 5.328, 0.0], [0.0, 0.0, 44.949]], "sites_fractional": [["Si", 0.9974, 0.5015, 0.6095], ["Si", 0.1632, 0.8302, 0.6106], ["Si", 0.9989, 0.999, 0.6101], ["Si", 0.1691, 0.3343, 0.6093], ["Si", 0.3343, 0.6686, 0.6101], ["Si", 0.3333, 0.1666, 0.6094], ["Si", 0.496, 0.4982, 0.6101], ["Si", 0.6654, 0.8348, 0.61], ["Si", 0.5014, 0.0018, 0.6097], ["Si", 0.6683, 0.3342, 0.6098], ["Si", 0.8328, 0.6664, 0.6096], ["Si", 0.8309, 0.1655, 0.609], ["C", 0.166, 0.6664, 0.5962], ["C", 0.3315, 0.9983, 0.5968], ["C", 0.1662, 0.1664, 0.5959], ["C", 0.333, 0.5014, 0.5956], ["C", 0.4996, 0.8346, 0.5957], ["C", 0.5005, 0.3335, 0.5961], ["C", 0.6644, 0.6661, 0.5967], ["C", 0.8331, 0.9998, 0.5957], ["C", 0.6663, 0.1679, 0.5953], ["C", 0.8324, 0.5001, 0.5953], ["C", 0.9996, 0.8333, 0.5959], ["C", 0.0003, 0.3342, 0.5967], ["Si", 0.1665, 0.6667, 0.554], ["Si", 0.3327, 0.9993, 0.5541], ["Si", 0.1664, 0.1664, 0.5538], ["Si", 0.3334, 0.5004, 0.5537], ["Si", 0.4999, 0.8335, 0.5538], ["Si", 0.5003, 0.3335, 0.5539], ["Si", 0.666, 0.6664, 0.5542], ["Si", 0.8332, 0.9997, 0.5538], ["Si", 0.6664, 0.1668, 0.5536], ["Si", 0.833, 0.4999, 0.5536], ["Si", 0.0001, 0.8333, 0.5539], ["Si", 0.0002, 0.3336, 0.554], ["C", 0.1667, 0.5, 0.5398], ["C", 0.3333, 0.8333, 0.5398], ["C", 0.1667, 1.0, 0.5398], ["C", 0.3333, 0.3333, 0.5398], ["C", 0.5, 0.6667, 0.5398], ["C", 0.5, 0.1667, 0.5398], ["C", 0.6667, 0.5, 0.5398], ["C", 0.8333, 0.8333, 0.5398], ["C", 0.6667, 1.0, 0.5398], ["C", 0.8333, 0.3333, 0.5398], ["C", 0.0, 0.6667, 0.5398], ["C", 0.0, 0.1667, 0.5398], ["Si", 0.1667, 0.5, 0.4976], ["Si", 0.3333, 0.8333, 0.4976], ["Si", 0.1667, 1.0, 0.4976], ["Si", 0.3333, 0.3333, 0.4976], ["Si", 0.5, 0.6667, 0.4976], ["Si", 0.5, 0.1667, 0.4976], ["Si", 0.6667, 0.5, 0.4976], ["Si", 0.8333, 0.8333, 0.4976], ["Si", 0.6667, 1.0, 0.4976], ["Si", 0.8333, 0.3333, 0.4976], ["Si", 0.0, 0.6667, 0.4976], ["Si", 0.0, 0.1667, 0.4976], ["C", 0.1667, 0.6667, 0.4836], ["C", 0.3333, 0.0, 0.4836], ["C", 0.1667, 0.1667, 0.4836], ["C", 0.3333, 0.5, 0.4836], ["C", 0.5, 0.8333, 0.4836], ["C", 0.5, 0.3333, 0.4836], ["C", 0.6667, 0.6667, 0.4836], ["C", 0.8333, 0.0, 0.4836], ["C", 0.6667, 0.1667, 0.4836], ["C", 0.8333, 0.5, 0.4836], ["C", 0.0, 0.8333, 0.4836], ["C", 0.0, 0.3333, 0.4836], ["Si", 0.1667, 0.6667, 0.4416], ["Si", 0.3333, 0.0, 0.4416], ["Si", 0.1667, 0.1667, 0.4416], ["Si", 0.3333, 0.5, 0.4416], ["Si", 0.5, 0.8333, 0.4416], ["Si", 0.5, 0.3333, 0.4416], ["Si", 0.6667, 0.6667, 0.4416], ["Si", 0.8333, 0.0, 0.4416], ["Si", 0.6667, 0.1667, 0.4416], ["Si", 0.8333, 0.5, 0.4416], ["Si", 0.0, 0.8333, 0.4416], ["Si", 0.0, 0.3333, 0.4416], ["C", 1.0, 0.5, 0.4277], ["C", 0.1667, 0.8333, 0.4277], ["C", 0.0, 0.0, 0.4277], ["C", 0.1667, 0.3333, 0.4277], ["C", 0.3333, 0.6667, 0.4277], ["C", 0.3333, 0.1667, 0.4277], ["C", 0.5, 0.5, 0.4277], ["C", 0.6667, 0.8333, 0.4277], ["C", 0.5, 1.0, 0.4277], ["C", 0.6667, 0.3333, 0.4277], ["C", 0.8333, 0.6667, 0.4277], ["C", 0.8333, 0.1667, 0.4277], ["Si", 1.0, 0.5, 0.3856], ["Si", 0.1667, 0.8333, 0.3856], ["Si", 0.0, 0.0, 0.3856], ["Si", 0.1667, 0.3333, 0.3856], ["Si", 0.3333, 0.6667, 0.3856], ["Si", 0.3333, 0.1667, 0.3856], ["Si", 0.5, 0.5, 0.3856], ["Si", 0.6667, 0.8333, 0.3856], ["Si", 0.5, 1.0, 0.3856], ["Si", 0.6667, 0.3333, 0.3856], ["Si", 0.8333, 0.6667, 0.3856], ["Si", 0.8333, 0.1667, 0.3856], ["C", 0.1667, 0.6667, 0.3716], ["C", 0.3333, 0.0, 0.3716], ["C", 0.1667, 0.1667, 0.3716], ["C", 0.3333, 0.5, 0.3716], ["C", 0.5, 0.8333, 0.3716], ["C", 0.5, 0.3333, 0.3716], ["C", 0.6667, 0.6667, 0.3716], ["C", 0.8333, 0.0, 0.3716], ["C", 0.6667, 0.1667, 0.3716], ["C", 0.8333, 0.5, 0.3716], ["C", 0.0, 0.8333, 0.3716], ["C", 0.0, 0.3333, 0.3716], ["H", 0.1667, 0.6667, 0.3478], ["H", 0.3333, 0.0, 0.3478], ["H", 0.1667, 0.1667, 0.3478], ["H", 0.3333, 0.5, 0.3478], ["H", 0.5, 0.8333, 0.3478], ["H", 0.5, 0.3333, 0.3478], ["H", 0.6667, 0.6667, 0.3478], ["H", 0.8333, 0.0, 0.3478], ["H", 0.6667, 0.1667, 0.3478], ["H", 0.8333, 0.5, 0.3478], ["H", 0.0, 0.8333, 0.3478], ["H", 0.0, 0.3333, 0.3478], ["Si", 0.0005, 0.4988, 0.9999], ["Si", 0.1725, 0.8325, 0.9982], ["Si", 0.9993, 0.9988, 0.9984], ["Si", 0.1689, 0.3313, 0.9979], ["Si", 0.3326, 0.6663, 0.9999], ["Si", 0.337, 0.1681, 0.9998], ["Si", 0.4999, 0.5032, 0.0006], ["Si", 0.6662, 0.8308, 0.0002], ["Si", 0.5008, 0.001, 0.0007], ["Si", 0.6633, 0.333, 0.0021], ["Si", 0.8333, 0.6661, 0.0017], ["Si", 0.8303, 0.1636, 0.9991], ["C", 0.166, 0.6642, 0.0136], ["C", 0.3345, 0.0008, 0.0139], ["C", 0.1674, 0.165, 0.0126], ["C", 0.3313, 0.4993, 0.0137], ["C", 0.5001, 0.8332, 0.0136], ["C", 0.4989, 0.3357, 0.0147], ["C", 0.6674, 0.6666, 0.0149], ["C", 0.8328, 0.9984, 0.0136], ["C", 0.6668, 0.1671, 0.0142], ["C", 0.8343, 0.4991, 0.0144], ["C", 0.0032, 0.8336, 0.0125], ["C", 0.0007, 0.3316, 0.0122], ["Si", 0.1665, 0.6659, 0.0557], ["Si", 0.3331, 0.0001, 0.0558], ["Si", 0.1667, 0.1662, 0.0553], ["Si", 0.3322, 0.4994, 0.0557], ["Si", 0.5001, 0.8334, 0.0559], ["Si", 0.4993, 0.3337, 0.0563], ["Si", 0.6666, 0.6667, 0.0564], ["Si", 0.8331, 0.9995, 0.0556], ["Si", 0.6667, 0.1664, 0.0561], ["Si", 0.8337, 0.4998, 0.0564], ["Si", 0.0011, 0.834, 0.0553], ["Si", 0.0005, 0.333, 0.0552], ["C", 0.1667, 0.5, 0.0699], ["C", 0.3333, 0.8333, 0.0699], ["C", 0.1667, 1.0, 0.0699], ["C", 0.3333, 0.3333, 0.0699], ["C", 0.5, 0.6667, 0.0699], ["C", 0.5, 0.1667, 0.0699], ["C", 0.6667, 0.5, 0.0699], ["C", 0.8333, 0.8333, 0.0699], ["C", 0.6667, 1.0, 0.0699], ["C", 0.8333, 0.3333, 0.0699], ["C", 0.0, 0.6667, 0.0699], ["C", 0.0, 0.1667, 0.0699], ["Si", 0.1667, 0.5, 0.112], ["Si", 0.3333, 0.8333, 0.112], ["Si", 0.1667, 1.0, 0.112], ["Si", 0.3333, 0.3333, 0.112], ["Si", 0.5, 0.6667, 0.112], ["Si", 0.5, 0.1667, 0.112], ["Si", 0.6667, 0.5, 0.112], ["Si", 0.8333, 0.8333, 0.112], ["Si", 0.6667, 1.0, 0.112], ["Si", 0.8333, 0.3333, 0.112], ["Si", 0.0, 0.6667, 0.112], ["Si", 0.0, 0.1667, 0.112], ["C", 0.1667, 0.6667, 0.1261], ["C", 0.3333, 0.0, 0.1261], ["C", 0.1667, 0.1667, 0.1261], ["C", 0.3333, 0.5, 0.1261], ["C", 0.5, 0.8333, 0.1261], ["C", 0.5, 0.3333, 0.1261], ["C", 0.6667, 0.6667, 0.1261], ["C", 0.8333, 0.0, 0.1261], ["C", 0.6667, 0.1667, 0.1261], ["C", 0.8333, 0.5, 0.1261], ["C", 0.0, 0.8333, 0.1261], ["C", 0.0, 0.3333, 0.1261], ["Si", 0.1667, 0.6667, 0.1681], ["Si", 0.3333, 0.0, 0.1681], ["Si", 0.1667, 0.1667, 0.1681], ["Si", 0.3333, 0.5, 0.1681], ["Si", 0.5, 0.8333, 0.1681], ["Si", 0.5, 0.3333, 0.1681], ["Si", 0.6667, 0.6667, 0.1681], ["Si", 0.8333, 0.0, 0.1681], ["Si", 0.6667, 0.1667, 0.1681], ["Si", 0.8333, 0.5, 0.1681], ["Si", 0.0, 0.8333, 0.1681], ["Si", 0.0, 0.3333, 0.1681], ["C", 1.0, 0.5, 0.1819], ["C", 0.1667, 0.8333, 0.1819], ["C", 0.0, 0.0, 0.1819], ["C", 0.1667, 0.3333, 0.1819], ["C", 0.3333, 0.6667, 0.1819], ["C", 0.3333, 0.1667, 0.1819], ["C", 0.5, 0.5, 0.1819], ["C", 0.6667, 0.8333, 0.1819], ["C", 0.5, 1.0, 0.1819], ["C", 0.6667, 0.3333, 0.1819], ["C", 0.8333, 0.6667, 0.1819], ["C", 0.8333, 0.1667, 0.1819], ["Si", 1.0, 0.5, 0.2241], ["Si", 0.1667, 0.8333, 0.2241], ["Si", 0.0, 0.0, 0.2241], ["Si", 0.1667, 0.3333, 0.2241], ["Si", 0.3333, 0.6667, 0.2241], ["Si", 0.3333, 0.1667, 0.2241], ["Si", 0.5, 0.5, 0.2241], ["Si", 0.6667, 0.8333, 0.2241], ["Si", 0.5, 1.0, 0.2241], ["Si", 0.6667, 0.3333, 0.2241], ["Si", 0.8333, 0.6667, 0.2241], ["Si", 0.8333, 0.1667, 0.2241], ["C", 0.1667, 0.6667, 0.2381], ["C", 0.3333, 0.0, 0.2381], ["C", 0.1667, 0.1667, 0.2381], ["C", 0.3333, 0.5, 0.2381], ["C", 0.5, 0.8333, 0.2381], ["C", 0.5, 0.3333, 0.2381], ["C", 0.6667, 0.6667, 0.2381], ["C", 0.8333, 0.0, 0.2381], ["C", 0.6667, 0.1667, 0.2381], ["C", 0.8333, 0.5, 0.2381], ["C", 0.0, 0.8333, 0.2381], ["C", 0.0, 0.3333, 0.2381], ["H", 0.1667, 0.6667, 0.2619], ["H", 0.3333, 0.0, 0.2619], ["H", 0.1667, 0.1667, 0.2619], ["H", 0.3333, 0.5, 0.2619], ["H", 0.5, 0.8333, 0.2619], ["H", 0.5, 0.3333, 0.2619], ["H", 0.6667, 0.6667, 0.2619], ["H", 0.8333, 0.0, 0.2619], ["H", 0.6667, 0.1667, 0.2619], ["H", 0.8333, 0.5, 0.2619], ["H", 0.0, 0.8333, 0.2619], ["H", 0.0, 0.3333, 0.2619], ["Mg", 0.3755, 0.2116, 0.7841], ["O", 0.3374, 0.3387, 0.7549], ["Al", 0.4595, 0.4369, 0.8793], ["O", 0.8256, 0.7545, 0.8453], ["Mg", 0.5706, 0.7492, 0.8859], ["Mg", 0.5064, 0.6917, 0.6764], ["O", 0.8163, 0.1344, 0.7546], ["Mg", 0.8641, 0.9406, 0.873], ["O", 0.8414, 0.5132, 0.693], ["O", 0.504, 0.0099, 0.9638], ["O", 0.8246, 0.154, 0.963], ["Mg", 0.4977, 0.5012, 0.7253], ["O", 0.2714, 0.6291, 0.8556], ["O", 0.9849, 0.9955, 0.9618], ["O", 0.784, 0.2764, 0.8668], ["Al", 0.9236, 0.6881, 0.8247], ["Mg", 0.9949, 0.1635, 0.6719], ["O", 0.3352, 0.6704, 0.6466], ["O", 0.6649, 0.8429, 0.6465], ["O", 0.2679, 0.4402, 0.8086], ["O", 0.1969, 0.8265, 0.9632], ["O", 0.0608, 0.4045, 0.9045], ["Mg", 0.3524, 0.9358, 0.7365], ["O", 0.2665, 0.0434, 0.7562], ["Al", 0.9221, 0.256, 0.8822], ["O", 0.877, 0.5332, 0.9144], ["O", 0.8156, 0.0095, 0.6931], ["O", 0.3874, 0.25, 0.9018], ["Mg", 0.0726, 0.9144, 0.7688], ["O", 0.1264, 0.4302, 0.7475], ["Al", 0.4794, 0.1427, 0.9415], ["Mg", 0.3055, 0.1831, 0.7229], ["Mg", 0.3552, 0.3476, 0.939], ["O", 0.6762, 0.3385, 0.6469], ["O", 0.3352, 0.1723, 0.6462], ["O", 0.5839, 0.2989, 0.7834], ["Al", 0.4902, 0.6702, 0.943], ["O", 0.493, 0.5172, 0.9643], ["O", 0.1816, 0.3373, 0.6465], ["Al", 0.2024, 0.3615, 0.7732], ["O", 0.8351, 0.6637, 0.6458], ["O", 0.3064, 0.731, 0.7503], ["O", 0.3301, 0.0078, 0.697], ["O", 0.986, 0.3387, 0.6888], ["Al", 0.6924, 0.4875, 0.7821], ["Mg", 0.174, 0.741, 0.8689], ["O", 0.0562, 0.205, 0.792], ["O", 0.4453, 0.5448, 0.9105], ["O", 0.5242, 0.8765, 0.6936], ["O", 0.4669, 0.3371, 0.6948], ["O", 0.9796, 0.4978, 0.9624], ["O", 0.9778, 0.7944, 0.6939], ["O", 0.6338, 0.2023, 0.9183], ["O", 0.8724, 0.1022, 0.9039], ["O", 0.5035, 0.1227, 0.8631], ["Al", 0.4721, 0.8004, 0.7697], ["O", 0.5958, 0.7692, 0.7487], ["O", 0.6592, 0.8116, 0.9634], ["O", 0.7885, 0.9102, 0.796], ["O", 0.358, 0.9928, 0.9182], ["Mg", 0.6725, 0.966, 0.7272], ["O", 0.4845, 0.7502, 0.8064], ["O", 0.2009, 0.9408, 0.8653], ["Al", 0.7352, 0.7663, 0.7686], ["Mg", 0.3392, 0.8424, 0.6733], ["Mg", 0.6454, 0.069, 0.8454], ["Mg", 0.167, 0.4993, 0.669], ["Mg", 0.8276, 0.8405, 0.6721], ["O", 0.8528, 0.5281, 0.8022], ["O", 0.3634, 0.1858, 0.9632], ["Al", 0.8092, 0.4924, 0.9501], ["Mg", 0.832, 0.8177, 0.9429], ["Mg", 0.5013, 0.1679, 0.675], ["O", 0.9913, 0.5064, 0.6467], ["O", 0.0635, 0.854, 0.8096], ["O", 0.6844, 0.1811, 0.6914], ["O", 0.7731, 0.1756, 0.8111], ["O", 0.2785, 0.3684, 0.8646], ["O", 0.2631, 0.1691, 0.8201], ["O", 0.7708, 0.7755, 0.9027], ["O", 0.0326, 0.0765, 0.8495], ["O", 0.6597, 0.3421, 0.9654], ["O", 0.6288, 0.4386, 0.8764], ["Al", 0.3785, 0.5993, 0.8287], ["O", 0.0369, 0.3336, 0.8497], ["Al", 0.3287, 0.8275, 0.9364], ["Mg", 0.1516, 0.9851, 0.6749], ["O", 0.1946, 0.6967, 0.9112], ["Al", 0.23, 0.5892, 0.7247], ["Al", 0.8225, 0.6649, 0.7181], ["O", 0.1753, 0.1789, 0.6917], ["Al", 0.3247, 0.3138, 0.6683], ["O", 0.9755, 0.6141, 0.8545], ["Al", 0.8286, 0.3443, 0.6746], ["Al", 0.3485, 0.076, 0.8853], ["Al", 0.0038, 0.6615, 0.6732], ["Al", 0.6751, 0.7652, 0.8268], ["O", 0.4812, 0.4848, 0.647], ["Mg", 0.9546, 0.2742, 0.7285], ["O", 0.823, 0.1626, 0.6454], ["O", 0.1552, 0.8196, 0.6478], ["Mg", 0.6708, 0.037, 0.9322], ["O", 0.5034, 0.8255, 0.9201], ["O", 0.5225, 0.6088, 0.8512], ["Mg", 0.6616, 0.1725, 0.775], ["O", 0.3428, 0.6753, 0.9629], ["Mg", 0.9913, 0.168, 0.942], ["Mg", 0.6584, 0.4978, 0.6698], ["Mg", 0.8903, 0.398, 0.8306], ["Al", 0.6344, 0.2781, 0.8834], ["Al", 0.1861, 0.461, 0.8733], ["O", 0.6905, 0.5393, 0.7448], ["O", 0.825, 0.6533, 0.9648], ["Al", 0.1555, 0.2562, 0.8315], ["O", 0.8914, 0.8023, 0.7486], ["O", 0.5274, 0.9822, 0.7603], ["Al", 0.8644, 0.1003, 0.7907], ["O", 0.9979, 0.9976, 0.6466], ["O", 0.6759, 0.9022, 0.8542], ["O", 0.668, 0.6323, 0.7971], ["O", 0.6739, 0.6599, 0.6954], ["O", 0.5096, 0.0084, 0.6463], ["Al", 0.6719, 0.0193, 0.6709], ["Mg", 0.8119, 0.6266, 0.8816], ["Al", 0.1359, 0.0005, 0.8355], ["O", 0.1726, 0.3202, 0.9611], ["O", 0.3405, 0.5406, 0.7021], ["O", 0.1585, 0.6548, 0.695], ["Al", 0.0444, 0.5436, 0.9237]]}, "definitions": "The barrier for holes is the channel's valence edge less the insulator's, and that for electrons is the insulator's conduction edge less the channel's. By our own rule, the glass's valence edge passes over one filled level for every 20 anions, which in oxides usually puts it 0.2 to 0.7 eV under the highest, and with nitrogen can put it further. Its conduction edge passes over up to as many empty levels that are spread over fewer than ten atoms.", "run_times": ["r²SCAN and HSE06 on the channel's crystal (8 atoms): 8 s on 16 vCPUs (Intel Xeon).", "melt, quench and vibrations of the glass with PET-MAD, 6 runs (126 atoms): 1,269 to 2,663 s each on 4 vCPUs (AMD EPYC, Intel Xeon).", "r²SCAN relaxation of the glass in the DFT code, 6 runs (126 atoms): 90 to 244 s each on 16 vCPUs (AMD EPYC, Intel Xeon).", "levels of the glass in the DFT code, once with HSE06 and twice with dielectric-dependent PBE0, 6 runs (126 atoms): 185 to 324 s each on 16 vCPUs (AMD EPYC).", "melt and quench of the insulator on the channel with PET-MAD, 10 runs (297 atoms): 968 to 2,097 s each on 16 vCPUs (AMD EPYC, Intel Xeon).", "r²SCAN relaxation of the stack in the DFT code, 10 runs (393 atoms): 152 to 564 s each on 16 vCPUs (AMD EPYC, Intel Xeon)."]}